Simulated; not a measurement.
{"formula": "Pd6Au2Sb", "space_group": "C2/m", "property": "orbital make-up of the electronic states", "method": {"name": "r²SCAN, with Löwdin's projections of the states", "program": "our DFT code", "known_error": "In our tests on 61 crystals, our DFT code and VASP agreed within 0.05 eV on a centre and 1 point on a share nine times in ten, but another choice of orbitals often changes a share by 10 to 60% of itself, and typically moves a centre by 0.1 eV, or by 0.3 for an early metal's d and 0.7 for a metal's p."}, "notes": ["Our DFT code projects the states on free atoms' orbitals, made orthogonal by Löwdin's method, and our own script averages over energy, so counts and shares are approximate.", "A shell's centre is the mean energy of the middle 80% of its filled states, over all its element's atoms, and its marks are the means around their 10% and 90% points. Its count includes its share of the bonds, so a formally empty shell has one too.", "Energies are from the Fermi level, and states are counted down to −12 eV, or −17 for Sb 5s and Sb 5p. A shell may have gaps between its marks, so its centre is a mean and needn't be a level. Weight in a distant band can pull a mark far out, and the centre too.", "Densities of states are of both spins, and are converged to about 5%, except beside narrow peaks and in dips. Those at the Fermi level are averaged over about 0.1 eV, so beside a steep edge they take in its tail.", "The rest of the states lies in shells that aren't named, such as most elements' outer s, or in no orbital, as between the atoms. Most metals' empty p shells aren't projected on, so their neighbours' counts and shares take in part of that weight.", "These states are calculated without spin–orbit coupling, which would split Au 5d and Sb 5p."], "structure": {"cell": {"a": 8.73, "b": 4.126, "c": 8.353, "beta": 105}, "sites": [["Pd", "4i", 0.0091, 0, 0.3326], ["Pd", "4i", 0.3393, 0, 0.4446], ["Pd", "4i", 0.3431, 0, 0.1066], ["Au", "4i", 0.3163, 0, 0.7616], ["Sb", "2a", 0, 0, 0]], "relaxed_in": "r²SCAN", "starting_structure": "a calculated one from the Alexandria database"}, "values": {"filled_shells": {"Pd 4d": {"electrons_per_atom": 9.4, "centre_eV": -2.51, "lower_mark_eV": -4.9, "upper_mark_eV": -0.7}, "Au 5d": {"electrons_per_atom": 9.7, "centre_eV": -4.34, "lower_mark_eV": -5.6, "upper_mark_eV": -1.7}, "Sb 5s": {"electrons_per_atom": 1.6, "centre_eV": -10.08, "lower_mark_eV": -11.5, "upper_mark_eV": -2.1}, "Sb 5p": {"electrons_per_atom": 3.1, "centre_eV": -4.87, "lower_mark_eV": -6.9, "upper_mark_eV": -1.3}}, "states_at_the_fermi_level_per_eV_per_atom": 0.54, "mean_states_per_eV_per_atom_in_ranges_from_the_fermi_level": {"−1.5 to 0 eV": 1.33, "−0.3 to 0 eV": 0.72, "0 to 0.3 eV": 0.45, "0 to 1.5 eV": 0.36}, "shares_at_the_fermi_level_percent": {"Pd 4d": 68, "Sb 5p": 9, "Au 5d": 5, "Sb 5s": 4, "the rest": 14}, "states_at_the_fermi_level_per_eV_per_atom_of_its_element": {"Pd 4d": 0.55, "Au 5d": 0.13, "Sb 5s": 0.18, "Sb 5p": 0.46}}, "ground_state": {"method": "r²SCAN", "program": "our DFT code", "energy_above_hull_meV_per_atom": 65, "magnetic_order": "none"}, "notes_on_the_results": {"notes": ["Within 1.5 eV of the Fermi level the density of states, per eV and atom and averaged over about 0.1 eV, is highest (1.74) at −0.70 eV. Within 1.5 eV of the Fermi level it is lowest (0.28) at the upper end of that range."]}, "run_times": {"this_property": ["Our DFT code, r²SCAN single point with density of states (9 atoms, 500 k-points, 2,592-point k-mesh for the density of states): 44 s on 16 vCPUs (AMD EPYC)."]}}